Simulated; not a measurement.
{"material": "amorphous SiO₂/largely crystalline HfO₂ with an oxide layer of 50% La and 50% Lu, at 3.6×10¹⁴ cations/cm²", "family": "thinner and thicker dipole layers between amorphous silica and largely crystalline hafnia", "design": {"dopant": "Lu", "codopant": "La", "share": 50, "cations": 4}, "added_cations_1e14_per_cm2": {"La": 1.81, "Lu": 1.81}, "method": "Learned potentials made this structure. NEP89 quenched the two films, and PET-MAD relaxed them, and then, with every mass set to 25 u, melted the middle of the stack at 5000 K, held it at 3200 K for 4.5 ps, cooled it to 1400 K in 9 ps and then to 100 K, and relaxed it. r²SCAN at 500 eV (PAW, Γ point, dipole correction) then relaxed it for up to 12 steps, towards 0.12 eV/Å. Atoms tagged 0 stayed where the potentials put them, and those tagged 2 moved as one body. The undoped stacks' and crystalline oxides' values were calculated beforehand in the DFT code, with the same PAW files. A threshold shift is the vacuum step of a blank, which is the same stack with a layer of HfO₂, less this stack's. The blank's layer has as many cations as this one. What HSE06 adds to the blank is taken from a blank with eight. No cell was tested for whether bonds still join the silica to the hafnia.", "check_against_measurements": "At this dose the method failed its check. With La, Al and Y, mean shifts from the blank were 0.165 V off, where predicting no shift gives 0.166, though the three came out in the measured order. From the stack with no layer, which wasn't the check's zero, they were 0.05 V off. The measured values were interpolated or scaled from other doses, and the other elements and quantities are unchecked at this one. Measured with La alone, in other stacks: −55 mV for each 10¹⁴/cm² (Suarez-Segovia et al., IEEE Electron Device Letters), and −0.35 V from a cap of unknown dose (Sato et al., VLSI Symposium 2008). No measured shift was compared for Lu.", "limits": "There is no silicon channel, gate metal or fixed charge, and the layer was put at the interface by hand. The potentials have no explicit long-range electrostatics. PET-MAD's energies favour large dipoles more than r²SCAN's do, so it probably exaggerates differences between layers. The slab's free faces can set its gap. The melt's height is fixed by an assumed volume for each oxide, which the added thickness mostly repeats.", "note": "This is one small glass. Its step scatters from glass to glass by 0.6 to 1.2 V, depending on the layer, so only the mean of many is a prediction. A state's shares are as the DFT code divides it among the atoms, and another division would give other shares.", "zero_of_the_shifts": "The blank only adds HfO₂ to HfO₂, which should shift nothing, yet its vacuum step lies 0.21 ± 0.05 V from that of the stack with no layer, for an unknown cause. So the zero of these shifts is unsure by about that much, and those from the blank were mostly more negative than the measured ones.", "threshold_shift_of_all_cells_V": {"mean": -0.319, "standard_error": 0.07, "cells": 128, "mean_from_the_stack_with_no_layer": -0.106}, "r2SCAN": {"vacuum_step_hafnia_less_silica_eV": 0.305, "slab_gap_eV": 3.565, "highest_filled_state_shares": {"O": 0.95, "Si": 0.0, "Hf": 0.05, "Lu": 0.0, "La": 0.0}, "lowest_empty_state_shares": {"O": 0.67, "Si": 0.27, "Hf": 0.01, "Lu": 0.04, "La": 0.02}, "threshold_shift_V": -1.815, "largest_force_left_eV_per_angstrom": 0.09, "dopants": {"La": {"effective_coordination_number": 5.09, "oxygen_bond_angstrom": 2.366, "share_of_its_oxygens_on_Si": 0.55, "share_of_its_oxygens_on_Hf": 0.64}, "Lu": {"effective_coordination_number": 4.37, "oxygen_bond_angstrom": 2.137, "share_of_its_oxygens_on_Si": 0.67, "share_of_its_oxygens_on_Hf": 0.33}}, "Si_O_Si_bridges": 43, "oxygens_on_one_Si": 10, "O_O_bonds": 0}, "structure_from_the_learned_potentials": {"cell_angstrom": [10.5, 10.5, 28.0], "elements": "O O O O O O Si O Si Si Si O O O O O Si Si Si O O O O O O Si Si Si O O O Si O O O O Si O O O O Si O O O O Si Si O O Si Si O O Si O O O O O Si Si Si Si O O O Si O O O Si O O Hf O O Hf O Hf O O O Hf O Hf O O O O Hf O Hf Hf Hf Hf O O O O O O Hf O O O Hf O Hf O O O O Hf O O Hf Hf O O O Hf O O Hf O Hf O O O Hf Hf O O O Hf Hf O O O O Hf O O O O O Lu La O O Lu O La", "tags": "1011100110110100010100100110001000010111100100001000111100111110010101012111221222212211122121112112112221111211222212122112211221112212211122211111111111", "positions_angstrom": [[7.926, 2.723, 9.841], [5.072, 6.774, 6.587], [5.138, 6.52, 10.1], [10.236, 3.711, 12.923], [1.771, 0.165, 12.292], [7.881, 7.636, 6.25], [1.552, 8.604, 6.592], [7.272, 7.479, 11.074], [4.386, 5.113, 9.775], [4.148, 9.952, 6.424], [7.877, 0.085, 11.861], [3.215, 4.724, 10.757], [2.979, 3.093, 6.494], [4.454, 0.585, 12.97], [3.766, 5.393, 8.316], [9.77, 1.144, 8.681], [4.413, 2.364, 6.725], [6.715, 7.739, 12.57], [8.202, 1.289, 9.085], [7.697, 4.402, 11.862], [1.189, 4.68, 8.076], [5.832, 3.13, 6.417], [2.814, 2.558, 12.247], [2.469, 7.542, 7.456], [9.342, 5.638, 5.528], [0.5, 6.796, 11.523], [3.179, 1.007, 12.021], [9.357, 4.074, 5.975], [6.7, 7.83, 8.441], [0.802, 9.751, 7.456], [0.833, 6.893, 9.947], [0.252, 5.694, 8.937], [4.373, 0.968, 5.877], [9.897, 6.681, 7.936], [2.63, 5.498, 5.994], [7.509, 5.48, 9.443], [3.447, 0.871, 8.878], [5.477, 2.869, 13.868], [0.587, 9.922, 10.075], [5.597, 4.009, 10.205], [9.572, 6.268, 12.2], [7.42, 2.819, 6.697], [1.883, 1.278, 8.695], [6.156, 5.424, 15.237], [0.444, 3.66, 5.887], [4.423, 2.023, 8.314], [1.805, 4.212, 6.619], [0.62, 0.262, 8.695], [7.132, 9.332, 12.654], [3.784, 10.035, 8.017], [9.432, 7.019, 6.396], [6.34, 7.835, 6.864], [5.24, 7.185, 12.902], [10.307, 4.644, 10.105], [6.676, 6.851, 9.72], [0.487, 8.342, 12.133], [8.34, 2.939, 5.289], [7.462, 1.465, 7.63], [7.632, 7.201, 13.828], [3.662, 0.672, 10.476], [5.756, 1.324, 13.693], [9.057, 4.782, 12.717], [7.604, 6.022, 15.022], [3.541, 6.37, 7.042], [8.438, 3.956, 7.373], [7.711, 0.197, 10.215], [2.795, 9.296, 5.719], [7.255, 4.108, 10.295], [5.598, 9.187, 6.299], [7.11, 1.243, 12.7], [0.24, 7.899, 5.853], [0.469, 9.924, 11.681], [7.776, 3.194, 20.693], [3.259, 4.875, 18.398], [1.605, 5.953, 17.337], [5.985, 6.29, 17.879], [7.775, 10.195, 20.693], [3.937, 1.44, 21.19], [9.035, 0.054, 16.884], [1.272, 6.689, 22.285], [7.819, 1.442, 22.65], [10.304, 6.691, 20.891], [10.303, 3.191, 20.893], [4.797, 4.902, 16.845], [2.566, 4.94, 22.661], [1.272, 3.189, 22.286], [2.513, 8.231, 14.337], [1.488, 9.221, 17.243], [6.078, 3.477, 17.517], [7.819, 4.942, 22.648], [6.526, 3.189, 22.28], [6.96, 8.888, 17.7], [9.189, 4.94, 21.177], [7.884, 3.079, 18.428], [5.148, 1.47, 17.06], [8.12, 10.276, 18.653], [0.126, 1.44, 22.706], [3.726, 2.9, 16.757], [3.556, 6.893, 16.75], [5.379, 1.439, 22.711], [0.778, 5.726, 15.502], [10.153, 9.246, 14.931], [1.272, 10.189, 22.286], [0.125, 4.941, 22.707], [2.525, 6.693, 20.704], [1.436, 1.214, 17.915], [0.394, 0.124, 16.277], [8.634, 4.884, 19.028], [2.473, 2.924, 18.385], [10.302, 10.189, 20.894], [9.496, 0.019, 12.117], [9.076, 1.54, 19.109], [5.05, 10.19, 20.898], [6.526, 6.688, 22.279], [2.566, 1.443, 22.662], [5.379, 8.438, 22.711], [5.096, 8.092, 17.581], [9.189, 1.44, 21.178], [6.684, 1.171, 18.268], [2.524, 3.194, 20.702], [7.776, 6.693, 20.692], [8.451, 6.745, 18.327], [3.839, 8.501, 19.097], [2.567, 8.442, 22.659], [3.938, 8.439, 21.188], [9.062, 8.5, 19.11], [4.088, 7.252, 14.699], [5.379, 4.939, 22.71], [7.818, 8.441, 22.647], [3.711, 5.238, 14.88], [2.704, 10.131, 18.503], [10.375, 3.708, 15.62], [0.125, 8.438, 22.708], [5.05, 3.189, 20.898], [8.297, 6.809, 16.247], [6.526, 10.188, 22.28], [9.19, 8.439, 21.177], [5.524, 8.309, 15.555], [4.239, 10.175, 17.161], [10.45, 6.581, 18.03], [5.05, 6.689, 20.896], [3.937, 4.939, 21.189], [2.524, 10.196, 20.703], [1.031, 3.972, 17.324], [8.65, 4.936, 14.334], [8.831, 3.356, 16.703], [3.836, 1.468, 19.003], [1.326, 3.954, 11.482], [7.715, 9.303, 15.389], [0.492, 1.893, 15.311], [6.048, 0.765, 15.212], [0.648, 7.509, 14.306], [1.539, 5.952, 12.417], [4.506, 4.488, 12.909]]}, "structure_after_r2SCAN": {"cell_angstrom": [10.5, 10.5, 28.0], "elements": "O O O O O O Si O Si Si Si O O O O O Si Si Si O O O O O O Si Si Si O O O Si O O O O Si O O O O Si O O O O Si Si O O Si Si O O Si O O O O O Si Si Si Si O O O Si O O O Si O O Hf O O Hf O Hf O O O Hf O Hf O O O O Hf O Hf Hf Hf Hf O O O O O O Hf O O O Hf O Hf O O O O Hf O O Hf Hf O O O Hf O O Hf O Hf O O O Hf Hf O O O Hf Hf O O O O Hf O O O O O Lu La O O Lu O La", "tags": "1011100110110100010100100110001000010111100100001000111100111110010101012111221222212211122121112112112221111211222212122112211221112212211122211111111111", "positions_angstrom": [[7.942, 2.73, 9.835], [5.072, 6.774, 6.587], [5.174, 6.512, 10.104], [10.241, 3.822, 12.91], [1.757, 0.24, 12.258], [7.881, 7.636, 6.25], [1.552, 8.604, 6.592], [7.307, 7.568, 11.021], [4.41, 5.119, 9.763], [4.148, 9.952, 6.424], [7.86, 0.2, 11.804], [3.239, 4.794, 10.758], [2.979, 3.093, 6.494], [4.466, 0.681, 12.946], [3.766, 5.393, 8.316], [9.77, 1.144, 8.681], [4.413, 2.364, 6.725], [6.729, 7.878, 12.497], [8.202, 1.289, 9.085], [7.695, 4.437, 11.846], [1.189, 4.68, 8.076], [5.832, 3.13, 6.417], [2.809, 2.614, 12.173], [2.469, 7.542, 7.456], [9.342, 5.638, 5.528], [0.499, 6.872, 11.498], [3.182, 1.065, 11.997], [9.357, 4.074, 5.975], [6.7, 7.83, 8.441], [0.802, 9.751, 7.456], [0.847, 6.898, 9.92], [0.252, 5.694, 8.937], [4.373, 0.968, 5.877], [9.897, 6.681, 7.936], [2.63, 5.498, 5.994], [7.537, 5.493, 9.433], [3.447, 0.871, 8.878], [5.457, 3.004, 13.786], [0.59, 9.92, 10.06], [5.616, 4.006, 10.148], [9.548, 6.319, 12.045], [7.42, 2.819, 6.697], [1.883, 1.278, 8.695], [6.216, 5.619, 15.118], [0.444, 3.66, 5.887], [4.423, 2.023, 8.314], [1.805, 4.212, 6.619], [0.62, 0.262, 8.695], [7.087, 9.474, 12.572], [3.784, 10.035, 8.017], [9.432, 7.019, 6.396], [6.34, 7.835, 6.864], [5.256, 7.324, 12.803], [10.3, 4.625, 10.071], [6.705, 6.86, 9.719], [0.431, 8.42, 12.099], [8.34, 2.939, 5.289], [7.462, 1.465, 7.63], [7.686, 7.374, 13.716], [3.672, 0.672, 10.466], [5.769, 1.466, 13.617], [9.062, 4.881, 12.663], [7.66, 6.23, 14.926], [3.541, 6.37, 7.042], [8.438, 3.956, 7.373], [7.67, 0.197, 10.165], [2.795, 9.296, 5.719], [7.271, 4.118, 10.283], [5.598, 9.187, 6.299], [7.106, 1.39, 12.596], [0.24, 7.899, 5.853], [0.452, 10.004, 11.664], [7.847, 3.501, 20.511], [3.339, 5.158, 18.295], [1.67, 6.222, 17.249], [6.037, 6.588, 17.735], [7.846, 10.502, 20.512], [4.008, 1.748, 21.008], [9.094, 0.36, 16.703], [1.343, 6.997, 22.103], [7.891, 1.75, 22.468], [10.375, 6.999, 20.709], [10.374, 3.498, 20.711], [4.869, 5.164, 16.743], [2.638, 5.247, 22.479], [1.343, 3.497, 22.104], [2.55, 8.512, 14.14], [1.56, 9.509, 17.04], [6.156, 3.763, 17.372], [7.89, 5.249, 22.466], [6.598, 3.496, 22.098], [7.02, 9.183, 17.535], [9.26, 5.248, 20.996], [7.962, 3.368, 18.275], [5.207, 1.758, 16.947], [8.195, 10.581, 18.484], [0.197, 1.747, 22.524], [3.793, 3.199, 16.622], [3.589, 7.192, 16.609], [5.451, 1.746, 22.529], [0.867, 5.978, 15.406], [10.204, 9.549, 14.771], [1.344, 10.496, 22.104], [0.196, 5.248, 22.525], [2.597, 7.001, 20.522], [1.502, 1.5, 17.764], [0.459, 0.429, 16.125], [8.712, 5.179, 18.849], [2.536, 3.209, 18.253], [10.373, 10.497, 20.713], [9.484, 0.146, 12.038], [9.162, 1.835, 18.928], [5.121, 10.497, 20.716], [6.597, 6.996, 22.097], [2.638, 1.75, 22.48], [5.45, 8.746, 22.529], [5.16, 8.387, 17.42], [9.261, 1.748, 20.996], [6.752, 1.47, 18.132], [2.596, 3.502, 20.521], [7.848, 7.001, 20.511], [8.501, 7.046, 18.202], [3.905, 8.803, 18.922], [2.638, 8.75, 22.478], [4.01, 8.747, 21.006], [9.134, 8.812, 18.931], [4.095, 7.523, 14.593], [5.45, 5.247, 22.529], [7.89, 8.749, 22.466], [3.752, 5.501, 14.769], [2.763, 10.418, 18.325], [10.469, 3.973, 15.498], [0.196, 8.746, 22.526], [5.122, 3.497, 20.716], [8.353, 7.055, 16.118], [6.598, 10.496, 22.098], [9.261, 8.747, 20.996], [5.569, 8.556, 15.392], [4.291, 10.464, 16.991], [10.51, 6.89, 17.868], [5.122, 6.996, 20.714], [4.008, 5.247, 21.008], [2.596, 10.503, 20.522], [1.086, 4.256, 17.233], [8.702, 5.131, 14.265], [8.921, 3.581, 16.55], [3.92, 1.754, 18.824], [1.344, 4.025, 11.487], [7.782, 9.546, 15.261], [0.638, 2.185, 15.166], [6.138, 0.952, 15.12], [0.695, 7.781, 14.282], [1.54, 6.053, 12.397], [4.571, 4.7, 12.883]]}, "run_times": ["melt and quench of 2 cells with the learned potential PET-MAD, 64 runs (154 atoms): 2,233 to 4,545 s each on 4 vCPUs (AMD EPYC, Intel Xeon).", "r²SCAN relaxation, 128 runs (154 atoms): 103 to 852 s each on 16 vCPUs (AMD EPYC, Intel Xeon).", "HSE06 single point, 4 runs (154 atoms): 422 to 694 s each on 16 vCPUs (AMD EPYC)."]}